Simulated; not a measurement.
{"formula": "ScZr14Ta", "space_group": "Amm2", "property": "Bader charges", "method": {"name": "r²SCAN, with Bader's analysis of the density", "program": "our DFT code", "known_error": "In our tests on over 100 crystals, our DFT code's and VASP's mean charges of an element differed by 0.01 e in the median, and by about 0.3 e at most, in perchlorates, where our DFT code's match a calculation with all the electrons."}, "notes": ["Sites are numbered by element in the order of the structure's list, and are given only where an element's atoms differ by 0.05 e or more.", "A Bader charge is not an oxidation state: in a salt it's usually smaller, and in an alloy it also counts how the atoms share the space.", "Our own script averages the atoms' charges, and gives any maximum of the density on a bond between two like atoms of a non-metal or metalloid to those atoms.", "Electrons between the atoms, as in an electride, count as an atom's unless the density has a maximum there.", "The values leave out spin–orbit coupling."], "values": {"mean_charges_e": {"Sc": 1.21, "Zr": 0.07, "Ta": -2.14}, "charges_of_unlike_sites_e": {"Zr1": 0.22, "Zr2": -0.61, "Zr3": 0.11, "Zr4": -0.16, "Zr5": 0.15, "Zr6": 0.02, "Zr7": 0.27}, "mean_basin_volumes_Å3": {"Sc": 13.5, "Zr": 23.1, "Ta": 33.1}}, "structure": {"cell": {"a": 9.685, "b": 7.903, "c": 9.656}, "sites": [["Sc", "2a", 0, 0, 0], ["Zr", "2b", 0.5, 0, 0.006], ["Zr", "2b", 0.5, 0, 0.5647], ["Zr", "4c", 0.2287, 0, 0.2309], ["Zr", "4c", 0.2702, 0, 0.7762], ["Zr", "4d", 0, 0.2117, 0.7247], ["Zr", "4e", 0.5, 0.2074, 0.2797], ["Zr", "8f", 0.2448, 0.2143, 0.5027], ["Ta", "2a", 0, 0, 0.4406]], "relaxed_in": "r²SCAN", "starting_structure": "a calculated one from the Alexandria database"}, "ground_state": {"method": "r²SCAN", "program": "our DFT code", "energy_above_hull_meV_per_atom": 93, "magnetic_order": "none"}, "run_times": {"this_property": ["Our DFT code, r²SCAN single point with Bader charges (16 atoms, 240 k-points): 73 s on 16 vCPUs (Intel Xeon)."]}}